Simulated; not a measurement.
{"formula": "Th4BTe2Se", "space_group": "P2/m", "property": "relaxed structure and formation energy", "method": {"name": "r²SCAN+rVV10", "program": "our DFT code"}, "notes": ["A learned potential took the relaxation's first steps, and DFT finished it. No distortion of lower symmetry was looked for, except any that an order of spins or orbitals brings, so the crystal may be unstable against one.", "The values with spin–orbit coupling rest on a further run, with no atom moved. All the others leave it out. In our tests on ThN and ThTe, the coupling raised the formation energy by 0.01 eV per atom in our DFT code, but by 0.06 and 0.03 in VASP.", "The hull is built from a list of measured and predicted phases of these elements, in the same method. Most of those were relaxed by a learned potential and then loosely by DFT, which in a few left the potential's cell as it was.", "In our tests the cohesive energies of Th to Cm missed by up to 1 eV per atom.", "The states at the Fermi level are averaged over about 0.1 eV.", "A label such as Th1 counts that element's sites, in the structure's order.", "Our list of phases has no other structure of this formula, so none was compared.", "Thorium has no stable isotope, so this crystal is radioactive."], "structure": {"cell": {"a": 7.345, "b": 4.136, "c": 7.707, "beta": 107.73}, "sites": [["Th", "2m", 0.2362, 0, 0.7917], ["Th", "2n", 0.2102, 0.5, 0.1979], ["B", "1a", 0, 0, 0], ["Te", "1f", 0, 0.5, 0.5], ["Te", "1g", 0.5, 0, 0.5], ["Se", "1e", 0.5, 0.5, 0]], "relaxed_in": "r²SCAN+rVV10", "before_relaxation": {"source": "a calculated one from the Alexandria database", "space_group": "P2/m", "cell": {"a": 7.343, "b": 4.144, "c": 7.743, "beta": 107.74}, "sites": [["Th", "2m", 0.2378, 0, 0.7912], ["Th", "2n", 0.211, 0.5, 0.198], ["B", "1a", 0, 0, 0], ["Te", "1f", 0, 0.5, 0.5], ["Te", "1g", 0.5, 0, 0.5], ["Se", "1e", 0.5, 0.5, 0]]}}, "values": {"formation_energy_eV_per_atom": -1.209, "energy_above_hull_meV_per_atom": 0, "cohesive_energy_eV_per_atom": 6.14, "band_gap_eV": 0.0, "states_at_fermi_level_per_eV_per_atom": 0.61, "unenhanced_sommerfeld_coefficient_mJ_per_K2_per_mol_of_atoms": 1.45, "density_g_per_cm3": 9.48, "volume_Å3_per_atom": 27.87, "magnetic_order": "none", "formation_energy_with_spin_orbit_eV_per_atom": -1.203, "band_gap_with_spin_orbit_eV": 0.0, "states_at_fermi_level_with_spin_orbit_per_eV_per_atom": 0.61, "dimensions_of_bonding": 3, "is_polar": false, "nearest_neighbours_Å": {"Th–B": 2.7, "Th–Se": 2.95, "Th–Te": 3.16}, "neighbours": {"Th1": "1 B at 2.70 Å, 2 Se at 2.95 Å, 3 Te (2 at 3.16 and 1 at 3.39 Å) and 4 Th (2 at 3.80 and 2 at 3.90 Å) [ThBSe₂Te₃ octahedron, angles 80 to 96°]", "Th2": "2 B at 2.75 Å, 1 Se at 2.97 Å, 3 Te (1 at 3.16 and 2 at 3.35 Å) and 5 Th (1 at 3.62, 2 at 3.80 and 2 at 3.90 Å) [ThB₂SeTe₃ octahedron, angles 76 to 98°]", "B": "6 Th (2 at 2.70 and 4 at 2.75 Å)", "Te1": "6 Th at 3.16 Å", "Te2": "6 Th (4 at 3.35 and 2 at 3.39 Å)", "Se": "6 Th (4 at 2.95 and 2 at 2.97 Å)"}, "lowest_mixture_of_other_formulas": [{"formula": "Th6BTe5", "space_group": "C2/m", "share_of_atoms": 0.562, "formation_energy_eV_per_atom": -1.138, "structure_is_by_analogy": true}, {"formula": "Th3BSe2", "space_group": "C2/m", "share_of_atoms": 0.375, "formation_energy_eV_per_atom": -1.365, "structure_is_from": "Alexandria"}, {"formula": "Th2BTe", "space_group": "P6_3/mmc", "share_of_atoms": 0.062, "formation_energy_eV_per_atom": -0.845, "structure_is_by_analogy": true}], "energy_above_that_mixture_meV_per_atom": -5}, "notes_on_the_results": {"notes": ["Through its 3 Te and 2 Se, Th1 shares edges with 8 Th, and corners with 9 Th (Th–Se/Te–Th 76 to 180°). Through its 3 Te and 1 Se, Th2 shares edges with 5 Th, and corners with 10 Th (Th–Se/Te–Th 76 to 180°). That count leaves out B.", "The formation energy is relative to fcc Th, α-rhombohedral B, trigonal Te and trigonal Se.", "The relaxed crystal is itself among the listed phases, one from Alexandria.", "No lower state came from starting with parallel or opposed spins."], "on_the_method": {"known_error": "On compounds with a large volume per atom in our tests, it missed measured formation enthalpies by 0.06 eV per atom and volumes by 1.7% on average. Its competing phases and elements may have used any of our builds. Put on one zero, their energies agreed within 0.13 meV per atom in nine of ten, but about one magnetic run in fifty ended in another state."}}, "run_times": {"relaxation_and_ground_state": ["The learned potential PET-MAD, first guess at the structure, which DFT may not use (8 atoms): 17 s on 4 vCPUs (AMD EPYC).", "Our DFT code, r²SCAN+rVV10 single point, 3 runs (8 atoms): from 21 s (48 k-points, spin-polarised) to 35 s (144 k-points, light settings) on 4 vCPUs (Intel Xeon), summing to 85 s.", "Our DFT code, r²SCAN+rVV10 single point, 9 runs: from 11 s to 33 s (both of those: 8 atoms, 144 k-points, spin-polarised, light settings) on 16 vCPUs (Intel Xeon), summing to 2.7 min.", "Our DFT code, r²SCAN+rVV10 relaxation (8 atoms, 168 k-points, 5 steps): 14 s on 16 vCPUs (Intel Xeon).", "Our DFT code, r²SCAN+rVV10 single point with band energies (8 atoms, 200 k-points, bands at 295 k-points): 17 s on 16 vCPUs (Intel Xeon).", "Our DFT code, r²SCAN+rVV10 single point with density of states (8 atoms, 80 k-points, 640-point k-mesh for the density of states): 16 s on 16 vCPUs (Intel Xeon).", "Our DFT code, r²SCAN+rVV10+SOC single point with density of states (8 atoms, 80 k-points, 640-point k-mesh for the density of states): 66 s on 16 vCPUs (Intel Xeon).", "Together these used 81 vCPU-minutes."]}}